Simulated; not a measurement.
{"formula": "Fe6CoAl", "space_group": "P4/mmm", "property": "Bader charges", "method": {"name": "r²SCAN, with Bader's analysis of the density", "program": "our DFT code", "known_error": "In our tests on over 100 crystals, our DFT code's and VASP's mean charges of an element differed by 0.01 e in the median, and by about 0.3 e at most, in perchlorates, where our DFT code's match a calculation with all the electrons."}, "notes": ["Sites are numbered by element in the order of the structure's list, and are given only where an element's atoms differ by 0.05 e or more.", "A Bader charge is not an oxidation state: in a salt it's usually smaller, and in an alloy it also counts how the atoms share the space.", "Our own script averages the atoms' charges, and gives any maximum of the density on a bond between two like atoms of a non-metal or metalloid to those atoms.", "Electrons between the atoms, as in an electride, count as an atom's unless the density has a maximum there.", "The remaining notes are on the crystal's structure and ground state.", "r²SCAN puts the magnetic metals Cr, Fe and Co too low in energy beside many of their compounds, so one that has been made can seem unstable, most of all where that element is among its competing phases.", "r²SCAN can give a metal moments that are too large, or that the real one lacks, and can choose the wrong order."], "values": {"mean_charges_e": {"Fe": -0.18, "Co": -0.21, "Al": 1.32}, "charges_of_unlike_sites_e": {"Fe1": -0.11, "Fe2": -0.09, "Fe3": -0.23}, "mean_basin_volumes_Å3": {"Fe": 12.5, "Co": 11.8, "Al": 7.9}}, "structure": {"cell": {"a": 4.067, "c": 5.734}, "sites": [["Fe", "1a", 0, 0, 0], ["Fe", "1d", 0.5, 0.5, 0.5], ["Fe", "4i", 0, 0.5, 0.2605], ["Co", "1b", 0, 0, 0.5], ["Al", "1c", 0.5, 0.5, 0]], "relaxed_in": "r²SCAN", "starting_structure": "a calculated one from the Open Quantum Materials Database"}, "ground_state": {"method": "r²SCAN", "program": "our DFT code", "energy_above_hull_meV_per_atom": 23, "magnetic_order": "ferromagnetic"}, "run_times": {"this_property": ["Our DFT code, r²SCAN single point with Bader charges (8 atoms, 864 k-points, spin-polarised): 87 s on 4 vCPUs (AMD EPYC)."]}}